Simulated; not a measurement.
{"formula": "ZrNiAs", "space_group": "P-6m2", "property": "relaxed structure and formation energy", "method": {"name": "r²SCAN", "program": "dft", "known_error": "On compounds other than oxides and halides in our tests, it missed measured formation enthalpies by 0.06 eV per atom and volumes by 1.6% on average. Its competing phases and elements may have used any of our builds. Put on one zero, their energies agreed within 0.13 meV per atom in nine of ten, but about one magnetic run in fifty ended in another state."}, "notes": ["A learned potential took the relaxation's first steps, and DFT finished it. No distortion of lower symmetry was looked for, except any that an order of spins or orbitals brings, so the crystal may be unstable against one.", "The hull is built from a list of measured and predicted phases of these elements, in the same method. Most of those were relaxed by a learned potential and then loosely by DFT, which in a few left the potential's cell as it was.", "In our tests the cohesive energies of 22 transition metals missed by 0.4 eV per atom on average, and a compound carries its elements' errors in proportion.", "The states at the Fermi level are averaged over about 0.1 eV.", "The formation energy is relative to ω-Zr (lower in r²SCAN than its usual form), ferromagnetic fcc Ni and black As (not its usual form)."], "values": {"formation_energy_eV_per_atom": -0.965, "energy_above_hull_meV_per_atom": 0, "cohesive_energy_eV_per_atom": 5.37, "band_gap_eV": 0.0, "states_at_fermi_level_per_eV_per_atom": 0.65, "unenhanced_sommerfeld_coefficient_mJ_per_K2_per_mol_of_atoms": 1.52, "density_g_per_cm3": 7.79, "volume_Å3_per_atom": 15.97, "magnetic_order": "none", "dimensions_of_bonding": 3, "is_polar": false, "nearest_neighbours_Å": {"Ni–As": 2.25, "Zr–Ni": 2.9}, "neighbours": {"Zr": "6 Ni at 2.90 Å, 6 As at 2.90 Å and 2 Zr at 3.65 Å [ZrAs₆ trigonal prism]", "Ni": "3 As at 2.25 Å and 6 Zr at 2.90 Å [NiAs₃ trigonal plane]", "As": "3 Ni at 2.25 Å and 6 Zr at 2.90 Å"}, "shortest_distances_of_other_pairs_Å": {"Ni–Ni": 3.65}, "lowest_mixture_of_other_formulas": [{"formula": "Zr2NiAs2", "space_group": "P6_3/mmc", "share_of_atoms": 0.637, "formation_energy_eV_per_atom": -1.142, "structure_is_from": "the Materials Project"}, {"formula": "Zr3Ni7As4", "space_group": "C2/m", "share_of_atoms": 0.275, "formation_energy_eV_per_atom": -0.725, "structure_is_by_analogy": true}, {"formula": "Zr2Ni7", "space_group": "C2/m", "share_of_atoms": 0.088, "formation_energy_eV_per_atom": -0.402, "structure_is_from": "the Materials Project"}], "energy_above_that_mixture_meV_per_atom": -3}, "structure": {"cell": {"a": 3.892, "c": 3.652}, "sites": [["Zr", "1a", 0, 0, 0], ["Ni", "1d", "1/3", "2/3", 0.5], ["As", "1f", "2/3", "1/3", 0.5]], "relaxed_in": "r²SCAN", "before_relaxation": {"source": "a calculated one from the Alexandria database", "space_group": "Imm2", "cell": {"a": 3.93, "b": 7.065, "c": 6.937}, "sites": [["Zr", "2a", 0, 0, 0], ["Zr", "2b", 0, 0.5, 0.0627], ["Ni", "4d", 0, 0.1952, 0.36], ["As", "4d", 0, 0.2613, 0.6903]]}}, "notes_on_the_results": {"notes": ["The crystal's relaxation began in space group Imm2 with 6 atoms in the primitive cell, and ended within 0.03 Å of the higher symmetry of space group P-6m2.", "Through its 6 As, Zr shares faces with 2 Zr, edges with 6 Zr and 6 Ni, and corners with 12 Zr (Zr–As–Zr 134°) and 6 Ni. Through its 3 As, Ni shares edges with 6 Zr, and corners with 6 Zr and 6 Ni (Ni–As–Ni 120°).", "Another structure of this formula, one from Alexandria in space group Imm2, lies 2 meV per atom above the crystal, which counts as a tie, and has nearly the same volume.", "No lower state came from starting with parallel or opposed spins."]}, "run_times": {"relaxation_and_ground_state": ["The learned potential PET-OMat, first guess at the structure, which DFT may not use (6 atoms): 12 s on 4 vCPUs (AMD EPYC).", "r²SCAN single point, 17 runs: from 7 s (3 atoms, 10×10×10 k-mesh, light settings) to 69 s (12 atoms, 180 k-points, spin-polarised, light settings) on 4 vCPUs (Intel Xeon), summing to 7.6 min.", "r²SCAN single point, 2 runs (12 atoms, 180 k-points, spin-polarised, light settings): 11 to 15 s each on 16 vCPUs (AMD EPYC).", "r²SCAN relaxation, 3 runs: from 19 s (3 atoms, 10×10×10 k-mesh, 3 steps) to 93 s (6 atoms, 384 k-points, 17 steps) on 4 vCPUs (Intel Xeon), summing to 2.5 min.", "r²SCAN relaxation, 2 runs (6 atoms): 21 s (500 k-points, 5 steps) and 26 s (1,215 k-points, 4 steps) on 16 vCPUs (Intel Xeon).", "r²SCAN single point with band energies (3 atoms, 1,100 k-points, bands at 350 k-points): 18 s on 4 vCPUs (Intel Xeon).", "Together these used 62 vCPU-minutes."]}}